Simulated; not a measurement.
{"formula": "CaGe3Se4", "space_group": "Pm", "property": "band gap", "method": {"name": "HSE06, without phonons or spin–orbit coupling, but for the values that name the coupling", "program": "dft", "known_error": "In our tests on 27 semiconductors to which it gave under 1 eV, HSE06 missed the measured gap by 0.2 eV on average."}, "notes": ["Coordinates of k are in the reciprocal axes of the conventional cell."], "caution": "The crystal's structure or ground state is in some doubt; see the notes after the results.", "values": {"band_gap_eV": 0.92, "gap_type": "direct", "valence_top_at": "zone-boundary point k = (0.5, 0, 0)", "conduction_bottom_at": "zone-boundary point k = (0.5, 0, 0)", "least_direct_gap_eV": 0.92, "band_gap_with_spin_orbit_eV": 0.89}, "structure": {"cell": {"a": 4.184, "b": 3.975, "c": 11.604, "beta": 90.75}, "sites": [["Ca", "1a", 0, 0, 0], ["Ge", "1a", -0.0306, 0, 0.4973], ["Ge", "1b", 0.5233, 0.5, 0.762], ["Ge", "1b", 0.4927, 0.5, 0.2655], ["Se", "1a", 0.0788, 0, 0.2574], ["Se", "1a", 0.9308, 0, 0.746], ["Se", "1b", 0.5024, 0.5, 0.9868], ["Se", "1b", 0.5601, 0.5, 0.4865]], "relaxed_in": "r²SCAN+rVV10", "starting_structure": "a calculated one from the Open Quantum Materials Database"}, "ground_state": {"method": "r²SCAN+rVV10", "program": "dft", "energy_above_hull_meV_per_atom": 65, "band_gap_eV": 0.72, "magnetic_order": "none"}, "notes_on_the_results": {"notes": ["The gap with spin–orbit coupling is HSE06's, less the 0.03 eV that the coupling takes from the gap in r²SCAN on this structure.", "The remaining notes are on the crystal's structure and ground state.", "The crystal's relaxation moved far from the starting structure."]}, "run_times": {"this_property": ["HSE06 single point with band energies (8 atoms, 105 k-points, bands at 6 k-points): 32 s on 16 vCPUs (AMD EPYC).", "r²SCAN single point, 2 runs (8 atoms): 7 s (50 k-points) and 24 s (196 k-points) on 4 vCPUs (AMD EPYC).", "r²SCAN single point with band energies, 4 runs (8 atoms, 50 k-points): from 6 s (bands at 10 k-points) to 41 s (bands at 118 k-points) on 4 vCPUs (AMD EPYC), summing to 74 s.", "r²SCAN+SOC single point with band energies (8 atoms, 50 k-points, with a search for the band edges over many further k-points): 35 s on 16 vCPUs (AMD EPYC).", "Together these used 25 vCPU-minutes.", "Of these, the runs added for a study of the band edges with spin–orbit coupling (methods run: r²SCAN, r²SCAN+SOC) used 16 vCPU-minutes.", "A calculation may also rest on runs that weren't added for it."]}}